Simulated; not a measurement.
{"formula": "LiCd2GaS4", "space_group": "I-42m", "property": "relaxed structure and formation energy", "method": {"name": "r²SCAN", "program": "dft", "known_error": "On compounds other than oxides and halides in our tests, it missed measured formation enthalpies by 0.06 eV per atom and volumes by 1.6% on average. Its competing phases and elements may have used any of our builds. Put on one zero, their energies agreed within 0.13 meV per atom in nine of ten, but about one magnetic run in fifty ended in another state."}, "notes": ["A learned potential took the relaxation's first steps, and DFT finished it. No distortion of lower symmetry was looked for, except any that an order of spins or orbitals brings, so the crystal may be unstable against one.", "The hull is built from a list of measured and predicted phases of these elements, in the same method. Most of those were relaxed by a learned potential and then loosely by DFT, which in a few left the potential's cell as it was.", "The formation energy is relative to bcc Li, hcp Cd, α-Ga and orthorhombic S₈.", "Our list of phases has no other structure of this formula, so none was compared.", "The gap in r²SCAN is typically 20 to 30% too narrow, by our tests."], "values": {"formation_energy_eV_per_atom": -0.996, "energy_above_hull_meV_per_atom": 6, "cohesive_energy_eV_per_atom": 3.29, "band_gap_eV": 2.5, "gap_is_direct": true, "least_direct_gap_eV": 2.5, "density_g_per_cm3": 3.93, "volume_Å3_per_atom": 22.7, "magnetic_order": "none", "dimensions_of_bonding": 3, "is_polar": false, "nearest_neighbours_Å": {"Ga–S": 2.29, "Li–S": 2.47, "Cd–S": 2.53}, "neighbours": {"Li": "4 S at 2.47 Å [LiS₄ tetrahedron, angles 105 to 120°]", "Cd": "4 S at 2.53 Å [CdS₄ tetrahedron]", "Ga": "4 S at 2.29 Å [GaS₄ tetrahedron, angles 107 to 114°]", "S": "1 Ga at 2.29 Å, 1 Li at 2.47 Å and 2 Cd at 2.53 Å"}, "shortest_distances_of_other_pairs_Å": {"Li–Cd": 3.98, "Cd–Ga": 3.98}, "lowest_mixture_of_other_formulas": [{"formula": "CdS", "space_group": "P6_3mc", "share_of_atoms": 0.5, "formation_energy_eV_per_atom": -0.81, "structure_is_from": "the Materials Project"}, {"formula": "LiGaS2", "space_group": "Pna2_1", "share_of_atoms": 0.5, "formation_energy_eV_per_atom": -1.193, "structure_is_from": "the Materials Project"}], "energy_above_that_mixture_meV_per_atom": 6}, "structure": {"cell": {"a": 5.745, "c": 11.006}, "sites": [["Li", "2a", 0, 0, 0], ["Cd", "4d", 0, 0.5, 0.25], ["Ga", "2b", 0, 0, 0.5], ["S", "8i", 0.2366, 0.2366, 0.3874]], "relaxed_in": "r²SCAN", "before_relaxation": {"source": "a calculated one, made by putting other elements into a structure from the Materials Project or the Crystallography Open Database and relaxing it with the learned potential PET-OMat", "space_group": "I-42m", "cell": {"a": 5.787, "c": 11.135}, "sites": [["Li", "2a", 0, 0, 0], ["Cd", "4d", 0, 0.5, 0.25], ["Ga", "2b", 0, 0, 0.5], ["S", "8i", 0.2377, 0.2377, 0.3878]]}}, "notes_on_the_results": {"notes": ["Through its 4 S, Li shares corners with 8 Cd and 4 Ga. Through its 4 S, Cd shares corners with 4 Li, 4 Cd (Cd–S–Cd 107°) and 4 Ga. Through its 4 S, Ga shares corners with 4 Li and 8 Cd.", "No moments survive from a start with parallel spins.", "The band gap is direct, at Γ."]}, "run_times": {"relaxation_and_ground_state": ["The learned potential PET-MAD, first guess at the structure, which DFT may not use (8 atoms): 16 s on 4 vCPUs (AMD EPYC).", "r²SCAN single point, 2 runs (8 atoms): 6 s (75 k-points, spin-polarised) and 7 s (200 k-points) on 4 vCPUs (AMD EPYC 9R45).", "r²SCAN relaxation (8 atoms, 75 k-points, 4 steps): 7 s on 4 vCPUs (Intel Xeon 6975P-C).", "r²SCAN single point with band energies, 2 runs (8 atoms, 75 k-points): 5 s (bands at 3 k-points) and 8 s (bands at 38 k-points) on 4 vCPUs.", "Together these used 3.3 vCPU-minutes."]}}